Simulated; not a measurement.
{"formula": "CaY2", "space_group": "P-3m1", "property": "Bader charges", "method": {"name": "r²SCAN, with Bader's analysis of the density", "program": "our DFT code", "known_error": "In our tests on over 100 crystals, our DFT code's and VASP's mean charges of an element differed by 0.01 e in the median, and by about 0.3 e at most, in perchlorates, where our DFT code's match a calculation with all the electrons."}, "notes": ["A Bader charge is not an oxidation state: in a salt it's usually smaller, and in an alloy it also counts how the atoms share the space.", "Our own script averages the atoms' charges, and gives any maximum of the density on a bond between two like atoms of a non-metal or metalloid to those atoms.", "The remaining notes are on the crystal's structure and ground state.", "r²SCAN can give a metal moments that are too large, or that the real one lacks, and can choose the wrong order."], "caution": "Some of these results are doubtful; see the notes after them.", "structure": {"cell": {"a": 3.684, "c": 9.226}, "sites": [["Ca", "1a", 0, 0, 0], ["Y", "2d", "1/3", "2/3", 0.3469]], "relaxed_in": "r²SCAN", "starting_structure": "a calculated one from the Alexandria database"}, "values": {"mean_charges_e": null}, "ground_state": {"method": "r²SCAN", "program": "our DFT code", "energy_above_hull_meV_per_atom": 74, "magnetic_order": "antiferromagnetic"}, "notes_on_the_results": {"notes": ["A run for this analysis departs from the ground state's: the energy differs by over 25 meV per atom. So one of the two isn't converged, or they are in different states. For that reason its figures, which follow, don't count as the crystal's values.", "Bader charges, in e, as each element's mean: Ca +0.94 and Y −0.47.", "The atoms' regions have mean volumes, in Å³, of: Ca 22.2 and Y 43.1.", "The remaining notes are on the crystal's structure and ground state.", "Another structure of this formula, one built by analogy in space group C2/m, lies 21 meV per atom below the crystal."]}, "run_times": {"this_property": ["Our DFT code, r²SCAN single point with Bader charges, 2 runs (6 atoms, 441 k-points, spin-polarised): 3.1 to 3.5 min each on 4 vCPUs (Intel Xeon)."]}}